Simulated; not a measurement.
{"formula": "WMoC2", "space_group": "Imm2", "property": "plasma frequency and Fermi velocity", "method": {"name": "r²SCAN", "program": "The DFT code and BoltzTraP2 26.3.1", "known_error": "In our tests on 28 metals, its plasma frequencies missed the measured ones by 13% in the median and were mostly too high, most of all in the magnets Fe and FeSn, at 1.7 and 2.6 times the measured."}, "notes": ["BoltzTraP2 interpolated the bands from 16675 irreducible k-points. The sums over the Fermi surface are at 300 K, without spin–orbit coupling. The plasma frequency is Drude's, unscreened. All electrons are taken to have one mean free path λ, which isn't calculated. Correlations that make electrons heavier are left out."], "values": {"plasma_frequency_eV": 1.59, "rms_fermi_velocity_1e5_m_per_s": 5.01, "resistivity_times_mean_free_path_1e-16_ohm_m2": 111, "lowest_plasma_frequency_eV": 1.03, "highest_plasma_frequency_eV": 1.81, "resistivity_times_mean_free_path_along_best_axis_1e-16_ohm_m2": 91.9, "resistivity_times_mean_free_path_along_worst_axis_1e-16_ohm_m2": 190}, "structure": {"cell": {"a": 2.868, "b": 2.872, "c": 10.082}, "sites": [["W", "2a", 0, 0, 0], ["Mo", "2b", 0, 0.5, 0.2504], ["C", "2a", 0, 0, 0.5818], ["C", "2b", 0, 0.5, 0.8336]], "relaxed_in": "r²SCAN", "starting_structure": "a calculated one from the Alexandria database"}, "ground_state": {"method": "r²SCAN", "program": "dft", "energy_above_hull_meV_per_atom": 17, "magnetic_order": "none"}, "notes_on_the_results": {"notes": ["The plasma frequency is 1.81 eV along b, 1.80 along a and 1.03 along c, with a root mean square of 1.59. On their own k-mesh, these sums have 0.040 states per eV and atom at the Fermi level.", "The resistivity times λ is 91.9 × 10⁻¹⁶ Ω m² along b, 91.9 along a and 190 along c, with a harmonic mean of 111.", "The remaining notes are on the crystal's structure and ground state.", "Another structure of this formula, one from the Materials Project in space group Pmm2, lies 16 meV per atom below the crystal."]}, "run_times": {"this_property": ["r²SCAN single point with band energies, 6 runs (4 atoms, 1,125 k-points): from 17 s (bands at 320 k-points) to 30 s (bands at 941 k-points) on 4 vCPUs (Intel Xeon), summing to 2.3 min.", "r²SCAN single point with band energies, 8 runs (4 atoms, 1,125 k-points): from 12 s (bands at 1,972 k-points) to 26 s (bands at 3,335 k-points) on 16 vCPUs (Intel Xeon), summing to 2.4 min.", "BoltzTraP2, band interpolation and Boltzmann transport, 3 runs (4 atoms, 3 bands): from 6 s (278 irreducible k-points) to 23 s (1,972 irreducible k-points) on 4 vCPUs (AMD EPYC), summing to 40 s.", "BoltzTraP2, band interpolation and Boltzmann transport, 2 runs (4 atoms, 3 bands): 91 s (5,703 irreducible k-points) and 19 min (16,675 irreducible k-points) on 32 vCPUs (AMD EPYC).", "Together these used 12 vCPU-hours."]}}